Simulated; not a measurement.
{"formula": "Y6In2ON", "space_group": "Fm-3m", "property": "orbital make-up of the electronic states", "method": {"name": "r²SCAN, with Löwdin's projections of the states", "program": "our DFT code", "known_error": "In our tests on 61 crystals, our DFT code and VASP agreed within 0.05 eV on a centre and 1 point on a share nine times in ten, but another choice of orbitals often changes a share by 10 to 60% of itself, and typically moves a centre by 0.1 eV, or by 0.3 for an early metal's d and 0.7 for a metal's p."}, "notes": ["Our DFT code projects the states on free atoms' orbitals, made orthogonal by Löwdin's method, and our own script averages over energy, so counts and shares are approximate.", "A shell's centre is the mean energy of the middle 80% of its filled states, over all its element's atoms, and its marks are the means around their 10% and 90% points. Its count includes its share of the bonds, so a formally empty shell has one too.", "What a shell has below the lowest energy that is counted, as in the 2s bands of N, O and F, is left out, so its count can be short.", "Energies are from the Fermi level, and states are counted down to −12 eV, or −17 for In 5s. A shell may have gaps between its marks, so its centre is a mean and needn't be a level. Weight in a distant band can pull a mark far out, and the centre too.", "Densities of states are of both spins, and are converged to about 5%, except beside narrow peaks and in dips. Those at the Fermi level are averaged over about 0.1 eV, so beside a steep edge they take in its tail.", "The rest of the states lies in shells that aren't named, such as most elements' outer s, or in no orbital, as between the atoms. Most metals' empty p shells aren't projected on, so their neighbours' counts and shares take in part of that weight.", "The d shell of Y is wide enough to take in part of the neighbours' states, so its weight in the filled states and at the Fermi level can be too high.", "These states are calculated without spin–orbit coupling, which would split In 5p."], "structure": {"cell": {"a": 9.579}, "sites": [["Y", "24e", 0.2523, 0, 0], ["In", "8c", 0.25, 0.25, 0.25], ["O", "4a", 0, 0, 0], ["N", "4b", 0.5, 0.5, 0.5]], "relaxed_in": "r²SCAN", "starting_structure": "a calculated one from the Alexandria database"}, "values": {"filled_shells": {"Y 4d": {"electrons_per_atom": 1.9, "centre_eV": -2.32, "lower_mark_eV": -6.1, "upper_mark_eV": -0.3}, "In 5s": {"electrons_per_atom": 1.1, "centre_eV": -6.15, "lower_mark_eV": -6.8, "upper_mark_eV": -5.0}, "In 5p": {"electrons_per_atom": 2.6, "centre_eV": -2.04, "lower_mark_eV": -3.3, "upper_mark_eV": -1.4}, "O 2p": {"electrons_per_atom": 4.9, "centre_eV": -6.43, "lower_mark_eV": -6.7, "upper_mark_eV": -5.0}, "N 2p": {"electrons_per_atom": 4.1, "centre_eV": -4.28, "lower_mark_eV": -4.9, "upper_mark_eV": -3.7}}, "states_at_the_fermi_level_per_eV_per_atom": 0.46, "mean_states_per_eV_per_atom_in_ranges_from_the_fermi_level": {"−1.5 to 0 eV": 0.39, "−0.3 to 0 eV": 0.45, "0 to 0.3 eV": 0.42, "0 to 1.5 eV": 0.96}, "shares_at_the_fermi_level_percent": {"Y 4d": 94, "O 2p": 1, "In 5p": 1, "N 2p": 1, "the rest": 4}, "states_at_the_fermi_level_per_eV_per_atom_of_its_element": {"Y 4d": 0.72, "In 5s": 0.0, "In 5p": 0.013, "O 2p": 0.04, "N 2p": 0.025}}, "ground_state": {"method": "r²SCAN", "program": "our DFT code", "energy_above_hull_meV_per_atom": 0, "magnetic_order": "none"}, "notes_on_the_results": {"notes": ["Within 1.5 eV of the Fermi level the density of states, per eV and atom and averaged over about 0.1 eV, is highest (1.71) at +1.25 eV. It stays above half of that from +0.58 to +1.48 eV. Within 1.5 eV of the Fermi level it is lowest (0.065) at −1.00 eV."]}, "run_times": {"this_property": ["Our DFT code, r²SCAN single point with density of states (10 atoms, 7×7×7 k-mesh, 12×12×12 k-mesh for the density of states): 22 s on 4 vCPUs (AMD EPYC)."]}}